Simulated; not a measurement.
{"defect": "a dangling bond on As, backed by two Ga and one In", "passivant": "Se in place of the As", "place": "0.6 Å into the In₀.₅Ga₀.₅As from interface 1, the upper (110) face of In₀.₅Ga₀.₅As under Al₂O₃", "stack": "Al₂O₃ on In₀.₅Ga₀.₅As(110)", "series": ["one dangling bond's passivants (at H112, a dangling bond on As, backed by two Ga and one In) in a stack of Al₂O₃ on In₀.₅Ga₀.₅As(110), by the passivant"], "model": "The clean cell has 262 atoms and is 11.8 × 12.5 Å in the plane. It repeats 18 Å of In₀.₅Ga₀.₅As and 12 Å of amorphous Al₂O₃, with no vacuum. The cell is a periodic stack of 18 Å of In₀.₅Ga₀.₅As(110), at its own r²SCAN lattice in the plane, and 12 Å of amorphous Al₂O₃, of about 3.2 g/cm³. The alloy is ordered, with In and Ga in alternate (110) planes, and Ga in the outer ones. The channel's two faces have 8 Ga–O, 4 As–Al, 2 Ga–H and 2 As–H bonds. The film has just enough oxygen to close every shell. The learned potentials NEP89 and PET-MAD melted the film and cooled it over about 110 ps, with restraints that kept the faces' chosen bonds, the layers and a small dipole, and kept it from crystallising. It was chosen from several such quenches for a clean gap and a weak field in the channel, in r²SCAN. r²SCAN made and undid 12 defects in it, to let it settle, and relaxed its atoms and its period. A real interface has many local structures, and this is only one model. Its faces' As was allowed to bond to the film's metal but not to O, which sets a large dipole. Six As and two Ga atoms there are threefold. In HSE06 the film's bands, and probably its defects' levels with them, lie 1.5 eV lower against the channel than on a cation-terminated (001) face, and the barrier for electrons is 1.2 eV in place of 2.8. Measured barriers are nearer the latter.", "method": "Plane-wave PAW DFT in our DFT code, with waves that fade out about a cutoff of 510 eV and end at 561, the one k-point (¼, ¼, ¼) and 0.01 eV of Gaussian smearing. The meta-GGA r²SCAN and the screened hybrid HSE06 each relaxed all the atoms, at a fixed lattice. The learned potential PET-MAD, which knows no charge, relaxed 11 starts of the bare defect and 16 with the passivant, and proposed their forms. Rough neutral single points, and then the relaxed states' orbitals, suggested which charges could be stable with the Fermi level between about -1.6 and 1.3 eV on HSE06's scale below. No charge past ±4 was tried, nor past ±2 in a cell that differs from the clean one only by an O atom or an added H. r²SCAN relaxed the likeliest forms, and any that were built by rule, with the charge +3, +2, +1, 0 or −1 when bare and +2, +1 or 0 with the passivant. HSE06 relaxed the lowest of them, and further starts. Each charge's lowest state was then solved again with a free spin and a search for lower electronic states. A charge counts only if it stays at the defect, and its periodic images are removed by this study's own solution of Komsa and Pasquarello's model for layered dielectrics. The single points are only of the charges that HSE06 holds. So small a cell can't show a shallow level. A layer's band edges are calculated apart, in the same functional on a k-mesh, and lined up by the potential at its inner atoms. They are the bulk material's, and lack a thin layer's confinement, though a monolayer's are those of the lone sheet. A crystal's have r²SCAN's shift from spin–orbit coupling, which nothing else has, and a glass's lie in the tails of its bands. No energy has vibrations or temperature.", "known_errors": "Against 10 measured activation energies of H₂'s reaction with dangling bonds and of the H's loss, with zero-point terms, HSE06 was 0.35 eV off on average (16% of their size). That missed our marks, but beat predicting no change between like cases. The others' mean misses were: HISS 0.36 eV (17%), r²SCAN 0.39 eV (18%). At the Si and Ge of a channel, its barriers counted from H₂ in the gas were on average 0.33 eV too low (21%), and its energies to free an H atom 0.48 eV too high (18%). Some of the measured barriers count from H₂ dissolved in the oxide, which could move that first error by 0.1 eV (6%) either way. Those are all in Si, SiGe, SiC or SiO₂, and no other material's, passivant's or step's energy was checked. r²SCAN's anharmonic X–H stretches were on average 2.6% from 12 measured ones, some of them on free surfaces. That failed our check, as it did no better between like cases than predicting no change. Against 10 measured levels of dangling bonds at Si and SiC under SiO₂, HSE06 was 0.58 eV off on average (28% of the gap). That failed our check, as it did no better between like cases than predicting no change. On Si its +1/0 levels were on average 0.31 eV too low (28%), and its 0/−1 levels 0.13 eV too high (12%). On SiC those of a C adatom over a second-layer C, which may not be the measured centre, were 2.01 eV too high (62%). Against 46 measured levels of main-group defects in bulk crystals, placed in the middle of such stacks' channels, HSE06 gave a value for 43, and was 0.13 eV off on average (7% of the gap). That missed our marks, but beat predicting no change between like cases. Against 24 measured levels of transition metals placed likewise, HSE06 was 0.18 eV off on average (13% of the gap). That passed our check. Against 9 measured levels in insulators, which are less surely assigned, HSE06 gave a value for 7, and was 0.54 eV off on average (8% of the insulator's calculated gap), mostly too low. That missed our marks, but beat predicting no change between like cases. Against 36 measured valence offsets at insulators, HSE06 was 0.73 eV off on average (36% of their size), mostly too low. That missed our marks, but beat predicting no change between like cases. HSE06's isotropic hyperfine couplings were a median of 22% from 9 measured ones. That missed our marks, but beat predicting no change between like cases. This stack's HSE06 barrier for holes from In₀.₅Ga₀.₅As into amorphous Al₂O₃, as a mean over its interfaces, is 1.04 eV (39%) over one laboratory's measurement. This stack's HSE06 barrier for electrons from the valence edge of In₀.₅Ga₀.₅As into amorphous Al₂O₃, as a mean over its interfaces, is 1.63 eV (48%) under the median of 2 laboratories' measurements. A 4×4 k-mesh moved r²SCAN's formation energies of seven defects by up to 0.03 eV (about 1%) in a stack on Si that is 12 Å wide, and a Si vacancy's by 0.18 eV (about 5%) in one of 11 Å. The search for forms had one round unless the method says two, and it can miss a lower one, above all in a glass. After one round, a harder search put some charge over 0.1 eV lower in r²SCAN in 18 of 70 random defects, by 0.55 eV on average (19% of those formation energies) and up to 1.3. After two, a third round did so in 8 of 50 others, by 0.47 eV on average (23% of those formation energies) and up to 1.0. A state with fewer than two unpaired electrons had our DFT code's light search for lower electronic states, and its standard one lowered none of 180 such states. In 139 defects, VASP's r²SCAN levels on the same structures differed by 0.02 eV on average (0.8% of the first layer's HSE06 gap). In 73 cases drawn at random, a wider search from another seed found a passivated form over 0.1 eV lower in r²SCAN for 21, by up to 3.44 eV (74% of its binding energy). In 69 cases, VASP's r²SCAN binding energy on the same structures differed by 0.03 eV on average (0.5%).", "notes": ["Where a charge has rebonded, that goes into its binding and reaction energies too.", "Bare: In HSE06's charge 0 and −1 every held start rebonded, so that the defect left the site at which it was made, or spread into the glass.", "With the passivant: At a level outside the gap of In₀.₅Ga₀.₅As, one of the two charges would in time give its carrier to those bands. It stays at the defect here, since this thin cell's gap is wider or its own atoms hold it."], "conventions": "Edges, levels and orbitals count from each functional's own valence edge of In₀.₅Ga₀.₅As, where that layer comes nearest to the bare defect. A built-in field makes that edge vary with depth, which moves any energy that changes the charge. A binding energy is what it takes to remove the passivant, and a reaction energy is negative where passivation gives energy off. A solid element has its r²SCAN structure, with rVV10 for As, a dense k-mesh, and no spin unless it's Cr, Mn, Fe, Co or Ni. An energy at an edge or at mid-gap has the Fermi level there in In₀.₅Ga₀.₅As, and each defect in its lowest held charge. Atoms keep their numbers in the clean stack, added ones follow those, and z runs across the layers. Each near atom is at its periodic image nearest the defect, so a bond may cross the cell's edge. An IAO charge is an atom's charge in our DFT code's intrinsic atomic orbitals.", "band_edges_eV": {"HSE06": {"In₀.₅Ga₀.₅As": {"valence": 0.0, "conduction": 0.52}, "amorphous Al₂O₃": {"valence": -4.1, "conduction": 1.33}}, "HISS": {"In₀.₅Ga₀.₅As": {"valence": 0.0, "conduction": 0.84}, "amorphous Al₂O₃": {"valence": -4.7, "conduction": 1.81}}, "TASK": {"In₀.₅Ga₀.₅As": {"valence": 0.0, "conduction": 0.83}, "amorphous Al₂O₃": {"valence": -3.77, "conduction": 2.35}}, "r²SCAN": {"In₀.₅Ga₀.₅As": {"valence": 0.0, "conduction": 0.19}, "amorphous Al₂O₃": {"valence": -3.48, "conduction": 0.89}}, "G₀W₀ from HSE06, in the bulk crystal, on HSE06's scale, with no like correction to the defect's levels": {"known_error": "G₀W₀'s edges aren't shown to be better than the hybrids'. It has no vertex terms or vibrations, its gap of Si is 1.41 eV, or 26% over the 1.12 measured at room temperature, and a start from r²SCAN made seven crystals' gaps 6 to 15% narrower.", "In₀.₅Ga₀.₅As": {"valence": -0.53, "conduction": 0.14}}}, "reaction_energy_at_mid-gap_eV": {"exchanging atoms with trigonal Se and grey As": {"HSE06": -0.75, "HISS": -0.74, "r²SCAN": -0.62}}, "effect on the gap of In₀.₅Ga₀.₅As": {"bare, it has a deep level in the gap, with a charge that has rebonded; with the passivant, it is neutral across the gap": ["HSE06", "HISS"], "bare, it has the charge −1 across the gap, as a fixed charge or an ionised acceptor; with the passivant, it is neutral across the gap": ["TASK", "r²SCAN"]}, "lowest_held_charges_as_the_Fermi_level_rises_through_that_gap": {"bare": {"HSE06": ["0", "−1"], "HISS": ["0", "−1"], "TASK": ["−1"], "r²SCAN": ["−1"]}, "passivated": {"HSE06": ["0"], "HISS": ["0"], "TASK": ["0"], "r²SCAN": ["0"]}}, "charge_transition_levels_eV": {"bare": {"0/−1": {"HSE06": 0.0, "HISS": 0.11, "TASK": -0.17, "r²SCAN": -0.19}}, "passivated": {"+1/0": {"HSE06": -0.15, "HISS": -0.04, "TASK": -0.26, "r²SCAN": -0.31}}}, "agreement_of_the_functionals": {"all_give_the_reaction_with_the_elements_one_sign": true}, "bare_at_mid-gap_in_HSE06": [{"charge": "−1", "net_spin_moment_mu_B": 0, "atoms": [{"atom": "As103", "bonds_angstrom": {"Al250": 2.433, "Ga107": 2.445, "Ga104": 2.619, "In91": 2.671}, "bond_angles_degrees": [101.0, 105.5, 107.6, 110.3, 110.5, 120.6], "iao_charge": -0.26, "iao_charge_in_the_clean_stack": -0.03}, {"atom": "Al127", "bonds_angstrom": {"O248": 1.806, "O229": 1.825, "O239": 1.827, "O150": 1.846, "O200": 2.266}, "iao_charge": 1.34, "iao_charge_in_the_clean_stack": 1.31}, {"atom": "O196", "bonds_angstrom": {"Al216": 1.666, "Al149": 1.728}, "bond_angles_degrees": [126.5], "iao_charge": -0.94, "iao_charge_in_the_clean_stack": -0.91}, {"atom": "O237", "bonds_angstrom": {"Al154": 1.846, "Al205": 1.922, "Al225": 2.122}, "bond_angles_degrees": [88.9, 90.7, 168.4], "iao_charge": -0.91, "iao_charge_in_the_clean_stack": -0.92}, {"atom": "Al250", "bonds_angstrom": {"O185": 1.762, "O246": 1.8, "O211": 1.85, "As103": 2.433}, "bond_angles_degrees": [83.8, 106.4, 110.0, 115.8, 118.0, 119.8], "iao_charge": 1.12, "iao_charge_in_the_clean_stack": 1.34}], "new_bonds_angstrom": {"As103–Al250": 2.43, "Al225–O237": 2.12}, "broken_bonds_angstrom": {"Al127–O196": 2.65, "O237–Al250": 3.05}, "largest_move_of_a_host_atom_angstrom": {"within 5 Å": 1.14, "beyond": 0.42}, "included_correction_for_periodic_images_eV": 0.01}], "passivated_in_HSE06": [{"charge": "+1", "net_spin_moment_mu_B": 1, "atoms": [{"atom": "Se263", "bonds_angstrom": {"Ga107": 2.463, "In91": 2.742, "Ga104": 2.78}, "bond_angles_degrees": [99.7, 104.7, 119.5], "iao_charge": -0.22}, {"atom": "As105", "bonds_angstrom": {"Ga106": 2.503, "Ga104": 2.669, "In94": 2.673}, "bond_angles_degrees": [104.0, 112.4, 125.2], "iao_charge": -0.08, "iao_charge_in_the_clean_stack": -0.25}], "new_bonds_angstrom": {"In91–Se263": 2.74, "Ga104–O193": 2.11, "Ga104–Se263": 2.78, "Ga107–Se263": 2.46, "H110–Al204": 1.92}, "largest_move_of_a_host_atom_angstrom": {"within 5 Å": 0.41, "beyond": 1.11}, "hirshfeld_spins": {"As105": 0.68}, "hyperfine_couplings_MHz": [{"atom": "As105", "isotope": "As-75", "isotropic": 29.6, "principal_values": [-201.1, -200.8, 490.7]}, {"atom": "In94", "isotope": "In-115", "isotropic": -151.1, "principal_values": [-153.3, -151.4, -148.4]}, {"atom": "As93", "isotope": "As-75", "isotropic": 29.9, "principal_values": [10.0, 12.5, 67.2]}, {"atom": "As79", "isotope": "As-75", "isotropic": 11.1, "principal_values": [-3.4, -2.8, 39.3]}], "localised_orbitals": [{"eV": 0.37, "spin": "down", "filling": 0.0, "share_on_the_near_atoms": 0.65, "largest_shares": {"As105": 0.54}}], "included_correction_for_periodic_images_eV": 0.04}, {"charge": "0", "net_spin_moment_mu_B": 0, "atoms": [{"atom": "Se263", "bonds_angstrom": {"Ga107": 2.433, "In91": 2.678}, "bond_angles_degrees": [101.1], "iao_charge": -0.24}], "new_bonds_angstrom": {"In91–Se263": 2.68, "Ga107–Se263": 2.43, "H110–Al204": 1.94}, "largest_move_of_a_host_atom_angstrom": {"within 5 Å": 0.26, "beyond": 1.08}, "included_correction_for_periodic_images_eV": 0.0, "near_atoms_angstrom": {"Se263": [0.0, 0.0, 0.0], "Ga107": [1.27, 2.06, -0.27], "In91": [-1.66, 0.14, -2.1], "Ga104": [1.93, -2.22, 0.04], "O115": [2.28, 1.67, 1.5], "Al250": [-1.41, 0.19, 2.88], "O185": [-2.75, 0.24, 1.72], "O113": [3.03, -1.05, 1.15], "O211": [-0.33, 1.56, 3.16], "O246": [-1.74, -1.53, 3.01], "Al243": [1.32, 2.18, 2.91], "As105": [0.11, -3.95, 0.12], "As93": [2.75, -1.94, -2.29], "Al234": [3.64, 0.56, 1.74], "As92": [2.62, 2.11, -2.34], "As108": [-0.1, 4.15, -0.14], "As83": [-0.14, 0.11, -4.27]}}], "higher_forms_with_the_passivant": {"charge 0": {"r²SCAN": [{"eV_higher": 0.05, "net_spin_moment_mu_B": 0, "new_bonds_angstrom": {"In91–Se263": 2.69, "Ga107–Se263": 2.43}}]}}, "charges_tried_and_not_held_with_the_passivant": {"HSE06": {"+2": "a hole lay in the stack's own filled states, wholly or in part"}, "r²SCAN": {"+2": "a hole lay in the stack's own filled states, wholly or in part"}}, "run_times": ["r²SCAN relaxation in our DFT code, 6 runs (261 to 262 atoms): 150 to 382 s each on 16 vCPUs (AMD EPYC).", "search of the defect's forms with the learned potential PET-MAD, 2 runs (261 atoms): 138 to 161 s each on 16 vCPUs (AMD EPYC, Intel Xeon).", "r²SCAN single point with a search for lower states in our DFT code, 5 runs (261 to 262 atoms): 126 to 453 s each on 32 vCPUs (AMD EPYC).", "r²SCAN rough single points on the proposed forms in our DFT code, 3 runs (261 atoms): 67 to 274 s each on 16 vCPUs (AMD EPYC, AMD EPYC 9755, Intel Xeon 6975P-C).", "r²SCAN relaxation in our DFT code, 5 runs (261 atoms): 199 to 355 s each on 32 vCPUs (AMD EPYC).", "HSE06 relaxation in our DFT code, 4 runs (261 to 262 atoms): 22 to 46 s each on one H200.", "HSE06 single point with a search for lower states in our DFT code, 3 runs (261 to 262 atoms): 59 to 65 s each on one H200.", "HISS single point with a search for lower states in our DFT code, 2 runs (261 atoms): 75 to 78 s each on one H200.", "HISS single point with a search for lower states in our DFT code, 3 runs (261 to 262 atoms): 76 to 85 s each on one H100.", "TASK single point with a search for lower states in our DFT code, 3 runs (261 to 262 atoms): 118 to 170 s each on 32 vCPUs (AMD EPYC).", "r²SCAN relaxation in our DFT code, 9 runs (261 to 262 atoms): 17 to 39 s each on one H100.", "r²SCAN single point with a search for lower states in our DFT code, 2 runs (261 atoms): 19 to 22 s each on one H100.", "HSE06 relaxation in our DFT code, 3 runs (261 atoms): 23 to 42 s each on one H100.", "HSE06 single point with a search for lower states in our DFT code, 3 runs (261 atoms): 57 to 73 s each on one H100.", "TASK single point with a search for lower states in our DFT code, 2 runs (261 atoms): 16 to 22 s each on one H100."]}